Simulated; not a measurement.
{"formula": "Zn2InGa6", "space_group": "C2/m", "property": "plasma frequency and Fermi velocity", "method": {"name": "r²SCAN", "program": "The DFT code and BoltzTraP2 26.3.1", "known_error": "In our tests on 28 metals, its plasma frequencies missed the measured ones by 13% in the median and were mostly too high, most of all in the magnets Fe and FeSn, at 1.7 and 2.6 times the measured."}, "notes": ["BoltzTraP2 interpolated the bands from 7214 irreducible k-points. The sums over the Fermi surface are at 300 K, without spin–orbit coupling. The plasma frequency is Drude's, unscreened. All electrons are taken to have one mean free path λ, which isn't calculated. Correlations that make electrons heavier are left out."], "values": {"plasma_frequency_eV": 7.58, "rms_fermi_velocity_1e5_m_per_s": 11.0, "resistivity_times_mean_free_path_1e-16_ohm_m2": 10.1, "lowest_plasma_frequency_eV": 5.99, "highest_plasma_frequency_eV": 8.72, "resistivity_times_mean_free_path_along_best_axis_1e-16_ohm_m2": 8.24, "resistivity_times_mean_free_path_along_worst_axis_1e-16_ohm_m2": 13.7}, "structure": {"cell": {"a": 5.404, "b": 11.29, "c": 5.806, "beta": 106.08}, "sites": [["Zn", "4g", 0, 0.1097, 0], ["In", "2c", 0, 0, 0.5], ["Ga", "4i", 0.4497, 0, 0.223], ["Ga", "8j", 0.0735, 0.2815, 0.2916]], "relaxed_in": "r²SCAN", "starting_structure": "a calculated one from the Alexandria database"}, "ground_state": {"method": "r²SCAN", "program": "dft", "energy_above_hull_meV_per_atom": 107, "magnetic_order": "none"}, "notes_on_the_results": {"notes": ["The plasma frequency is 8.72 eV at 14° from [10−1], 7.78 at 9° from [101] and 5.99 along b, with a root mean square of 7.58. On their own k-mesh, these sums have 0.34 states per eV and atom at the Fermi level.", "The resistivity times λ is 8.24 × 10⁻¹⁶ Ω m² at 7° from [10−1], 9.64 at 2° from [101] and 13.7 along b, with a harmonic mean of 10.1."]}, "run_times": {"this_property": ["r²SCAN single point with band energies, 12 runs (9 atoms, 288 k-points): from 9 s (bands at 130 k-points) to 58 s (bands at 2,404 k-points) on 16 vCPUs, summing to 5.6 min.", "BoltzTraP2, band interpolation and Boltzmann transport, 4 runs (9 atoms, 7 bands): from 12 s (380 irreducible k-points) to 36 s (2,597 irreducible k-points) on 4 vCPUs (Intel Xeon), summing to 76 s.", "BoltzTraP2, band interpolation and Boltzmann transport (9 atoms, 7 bands, 7,214 irreducible k-points): 2.1 min on 32 vCPUs (AMD EPYC).", "Together these used 2.7 vCPU-hours."]}}